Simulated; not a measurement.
{"formula": "Y2Pd3CuGa4", "space_group": "P-4m2", "property": "relaxed structure and formation energy", "method": {"name": "r²SCAN", "program": "dft", "known_error": "On alloys and other crystals with few anions or none in our tests, it missed measured formation enthalpies by 0.05 eV per atom and volumes by 1.5% on average. Its competing phases and elements may have used any of our builds. Put on one zero, their energies agreed within 0.13 meV per atom in nine of ten, but about one magnetic run in fifty ended in another state."}, "notes": ["The hull is built from a list of measured and predicted phases of these elements, in the same method. Most of those were relaxed by a learned potential and then loosely by DFT, which in a few left the potential's cell as it was.", "In our tests the cohesive energies of 22 transition metals missed by 0.4 eV per atom on average, and a compound carries its elements' errors in proportion.", "The states at the Fermi level are averaged over about 0.1 eV.", "A label such as Pd1 counts that element's sites, in the structure's order.", "The formation energy is relative to hcp Y (ferromagnetic in r²SCAN, unlike the real metal; the moments lower that metal by about 40 meV per Y atom), fcc Pd (ferromagnetic in r²SCAN, unlike the real metal; the moments lower that metal by about 10 meV per Pd atom), fcc Cu and α-Ga.", "Our list of phases has no other structure of this formula, so none was compared."], "structure": {"cell": {"a": 4.162, "c": 10.428}, "sites": [["Y", "2g", 0, 0.5, 0.249], ["Pd", "1a", 0, 0, 0], ["Pd", "2g", 0, 0.5, 0.6376], ["Cu", "1b", 0.5, 0.5, 0], ["Ga", "1c", 0.5, 0.5, 0.5], ["Ga", "1d", 0, 0, 0.5], ["Ga", "2g", 0, 0.5, 0.8723]], "relaxed_in": "r²SCAN", "before_relaxation": {"source": "a calculated one from the Alexandria database", "space_group": "P-4m2", "cell": {"a": 4.036, "c": 11.334}, "sites": [["Y", "2g", 0, 0.5, 0.2464], ["Pd", "1a", 0, 0, 0], ["Pd", "2g", 0, 0.5, 0.6451], ["Cu", "1b", 0.5, 0.5, 0], ["Ga", "1c", 0.5, 0.5, 0.5], ["Ga", "1d", 0, 0, 0.5], ["Ga", "2g", 0, 0.5, 0.867]]}}, "values": {"formation_energy_eV_per_atom": -0.734, "energy_above_hull_meV_per_atom": 36, "cohesive_energy_eV_per_atom": 4.31, "band_gap_eV": 0.0, "states_at_fermi_level_per_eV_per_atom": 0.59, "unenhanced_sommerfeld_coefficient_mJ_per_K2_per_mol_of_atoms": 1.39, "density_g_per_cm3": 7.72, "volume_Å3_per_atom": 18.06, "magnetic_order": "none", "dimensions_of_bonding": 3, "is_polar": false, "nearest_neighbours_Å": {"Pd–Ga": 2.45, "Cu–Ga": 2.47, "Y–Pd": 3.17}, "neighbours": {"Y": "6 Pd (4 at 3.17 and 2 at 3.33 Å), 8 Ga (4 at 3.20 and 4 at 3.34 Å) and 2 Cu at 3.33 Å", "Pd1": "4 Ga at 2.47 Å, 4 Cu at 2.94 Å and 4 Y at 3.33 Å [distorted cuboctahedron]", "Pd2": "5 Ga (1 at 2.45 and 4 at 2.53 Å) and 4 Y at 3.17 Å", "Cu": "4 Ga at 2.47 Å, 4 Pd at 2.94 Å and 4 Y at 3.33 Å [distorted cuboctahedron]", "Ga1 and Ga2": "4 Pd at 2.53 Å, 4 Ga at 2.94 Å and 4 Y at 3.34 Å [distorted cuboctahedron]", "Ga3": "3 Pd (1 at 2.45 and 2 at 2.47 Å), 2 Cu at 2.47 Å and 4 Y at 3.20 Å"}, "lowest_mixture_of_other_formulas": [{"formula": "YPdGa2", "space_group": "Cmcm", "share_of_atoms": 0.6, "formation_energy_eV_per_atom": -0.857, "structure_is_from": "the Materials Project"}, {"formula": "YPd3Ga2", "space_group": "P6_3/mmc", "share_of_atoms": 0.3, "formation_energy_eV_per_atom": -0.853, "structure_is_from": "Alexandria"}, {"formula": "Cu", "share_of_atoms": 0.1}], "energy_above_that_mixture_meV_per_atom": 36}, "notes_on_the_results": {"notes": ["DFT reaches this structure both by itself and after a learned potential has taken the relaxation's first steps. No distortion of lower symmetry was looked for, except any that an order of spins or orbitals brings, so the crystal may be unstable against one.", "No lower state came from starting with parallel or opposed spins."]}, "run_times": {"relaxation_and_ground_state": ["The learned potential PET-MAD, first guess at the structure, which DFT may not use (10 atoms): 13 s on 4 vCPUs (Intel Xeon).", "r²SCAN single point, 9 runs (10 atoms): from 12 s (196 k-points, light settings) to 32 s (196 k-points, spin-polarised, light settings) on 4 vCPUs (AMD EPYC), summing to 3.0 min.", "r²SCAN single point, 4 runs (20 atoms, spin-polarised, light settings): from 16 s (98 k-points) to 32 s (108 k-points) on 16 vCPUs (AMD EPYC), summing to 98 s.", "r²SCAN relaxation, 3 runs (10 atoms): from 13 s (100 k-points, 2 steps) to 34 s (200 k-points, 6 steps) on 4 vCPUs (AMD EPYC), summing to 72 s.", "r²SCAN single point with band energies (10 atoms, 256 k-points, bands at 126 k-points): 14 s on 16 vCPUs (AMD EPYC).", "Together these used 47 vCPU-minutes."]}}